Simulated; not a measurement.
{"formula": "CsBiP2S6", "space_group": "P2_1", "property": "band gap under pressure", "method": {"name": "r²SCAN+rVV10, from cells of slightly less and more volume with the shape and atoms relaxed, at 0 K", "program": "dft", "known_error": "In our tests of r²SCAN on nine mostly stiff crystals without moments, the gap's dE/d ln V was on average 1.0 eV from the measured one and its dE/dP 7 meV per GPa, though a soft crystal's error per GPa can be many times that."}, "notes": ["The slopes leave out spin–orbit coupling, which can change them.", "The remaining notes are on the crystal's structure and ground state.", "Without spin–orbit coupling, the gap in r²SCAN+rVV10 of a compound of Pb, Bi or Po can be far wider than the real one, as it is in PbTe and Bi₂Te₃.", "With spin–orbit coupling a gap in r²SCAN+rVV10 is usually too narrow, so it needn't be nearer the real one than the gap without."], "caution": "Some of these results are doubtful; see the notes after them.", "values": {"gap_slope_with_pressure_meV_per_GPa": null, "gap_slope_with_log_volume_eV": null, "least_direct_gap_slope_with_log_volume_eV": 0.53, "hydrostatic_bulk_modulus_GPa": 18.5}, "structure": {"cell": {"a": 6.805, "b": 7.374, "c": 10.517, "beta": 94.54}, "sites": [["Cs", "2a", 0.2311, 0, 0.0069], ["Bi", "2a", 0.2801, 0.7768, 0.4846], ["P", "2a", 0.1791, 0.3084, 0.336], ["P", "2a", 0.2709, 0.544, 0.219], ["S", "2a", 0.0622, 0.7315, 0.2519], ["S", "2a", 0.0814, 0.7165, 0.7379], ["S", "2a", 0.1569, 0.4239, 0.5133], ["S", "2a", 0.2816, 0.4758, 0.0384], ["S", "2a", 0.404, 0.1234, 0.3377], ["S", "2a", 0.472, 0.1275, 0.6823]], "relaxed_in": "r²SCAN+rVV10", "starting_structure": "a guess, made by putting other elements into another crystal's structure, and relaxing or resizing it with learned potentials"}, "ground_state": {"method": "r²SCAN+rVV10", "program": "dft", "energy_above_hull_meV_per_atom": 0, "band_gap_eV": 2.67, "band_gap_with_spin_orbit_eV": 1.94, "magnetic_order": "none"}, "notes_on_the_results": {"notes": ["With 2% less and more volume (steps of 0.02 in ln V), and the shape and atoms relaxed, the pressure changes by +0.40 and −0.34 GPa, which is a bulk modulus of 18.5 GPa. Each 1% of volume changes a by 0.23%, b by 0.36% and c by 0.43%, and the angles too.", "The r²SCAN+rVV10 gap changes by −11 meV when squeezed and by −1 meV when stretched. Those make no single slope. The squeezed side alone gives a dE/d ln V of 0.53 eV and the stretched side −0.07, and neither counts as a result.", "The least direct gap changes by −12 meV when squeezed and by +9 meV when stretched, so its dE/d ln V is 0.53 eV and its dE/dP is −28.6 meV per GPa.", "A slope of under 1 eV in the volume is within the method's error, so even its sign is unsure."]}, "run_times": {"this_property": ["r²SCAN+rVV10 relaxation in a fixed cell, 9 runs (20 atoms, 80 k-points): from 28 s (5 steps) to 2.2 min (8 steps) on 16 vCPUs (Intel Xeon), summing to 10 min.", "r²SCAN+rVV10 single point with band energies, 3 runs (20 atoms, 24 k-points, bands at 41 k-points): 12 to 27 s each on 16 vCPUs (Intel Xeon), summing to 56 s.", "Together these used 3.0 vCPU-hours."]}}